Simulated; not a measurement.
{"formula": "YSc5Pd6", "space_group": "Cmmm", "property": "relaxed structure and formation energy", "method": {"name": "r²SCAN", "program": "dft", "known_error": "On alloys and other crystals with few anions or none in our tests, it missed measured formation enthalpies by 0.05 eV per atom and volumes by 1.5% on average. Its competing phases and elements may have used any of our builds. Put on one zero, their energies agreed within 0.13 meV per atom in nine of ten, but about one magnetic run in fifty ended in another state."}, "notes": ["A learned potential took the relaxation's first steps, and DFT finished it. No distortion of lower symmetry was looked for, except any that an order of spins or orbitals brings, so the crystal may be unstable against one.", "The hull is built from a list of measured and predicted phases of these elements, in the same method. Most of those were relaxed by a learned potential and then loosely by DFT, which in a few left the potential's cell as it was.", "In our tests the cohesive energies of 22 transition metals missed by 0.4 eV per atom on average, and a compound carries its elements' errors in proportion.", "The states at the Fermi level are averaged over about 0.1 eV.", "A label such as Sc1 counts that element's sites, in the structure's order.", "The formation energy is relative to hcp Y (ferromagnetic in r²SCAN, unlike the real metal; the moments lower that metal by about 40 meV per Y atom), hcp Sc (ferromagnetic in r²SCAN, unlike the real metal; the moments lower that metal by about 40 meV per Sc atom) and fcc Pd (ferromagnetic in r²SCAN, unlike the real metal; the moments lower that metal by about 10 meV per Pd atom).", "Our list of phases has no other structure of this formula, so none was compared."], "structure": {"cell": {"a": 4.709, "b": 14.175, "c": 6.642}, "sites": [["Y", "2a", 0, 0, 0], ["Sc", "2d", 0, 0, 0.5], ["Sc", "4i", 0, 0.3308, 0], ["Sc", "4j", 0, 0.3338, 0.5], ["Pd", "4l", 0, 0.5, 0.2649], ["Pd", "8n", 0, 0.1721, 0.2554]], "relaxed_in": "r²SCAN", "before_relaxation": {"source": "a calculated one from the Alexandria database", "space_group": "Cmmm", "cell": {"a": 4.783, "b": 14.353, "c": 6.56}, "sites": [["Y", "2a", 0, 0, 0], ["Sc", "2d", 0, 0, 0.5], ["Sc", "4i", 0, 0.3313, 0], ["Sc", "4j", 0, 0.3342, 0.5], ["Pd", "4l", 0, 0.5, 0.2631], ["Pd", "8n", 0, 0.1727, 0.255]]}}, "values": {"formation_energy_eV_per_atom": -0.893, "energy_above_hull_meV_per_atom": 18, "cohesive_energy_eV_per_atom": 4.96, "band_gap_eV": 0.0, "states_at_fermi_level_per_eV_per_atom": 0.61, "unenhanced_sommerfeld_coefficient_mJ_per_K2_per_mol_of_atoms": 1.43, "density_g_per_cm3": 7.13, "volume_Å3_per_atom": 18.47, "magnetic_order": "none", "dimensions_of_bonding": 3, "is_polar": false, "nearest_neighbours_Å": {"Sc–Pd": 2.81, "Y–Pd": 2.94}, "neighbours": {"Y": "8 Pd (4 at 2.94 and 4 at 2.97 Å) and 6 Sc (2 at 3.32 and 4 at 3.36 Å)", "Sc1": "8 Pd (4 at 2.82 and 4 at 2.93 Å), 2 Y at 3.32 Å and 4 Sc at 3.33 Å", "Sc2": "8 Pd (2 at 2.82, 4 at 2.90 and 2 at 2.97 Å), 4 Sc (2 at 3.28 and 2 at 3.32 Å) and 2 Y at 3.36 Å", "Sc3": "8 Pd (2 at 2.81, 2 at 2.83 and 4 at 2.86 Å) and 6 Sc (2 at 3.32, 2 at 3.33 and 2 at 3.34 Å)", "Pd1": "6 Sc (2 at 2.82, 2 at 2.83 and 2 at 2.97 Å), 2 Y at 2.94 Å and 5 Pd (1 at 3.12 and 4 at 3.39 Å)", "Pd2": "7 Sc at 2.81 to 2.93 Å, 1 Y at 2.97 Å and 6 Pd (2 at 3.23, 1 at 3.25 and 3 at 3.39 Å)"}, "lowest_mixture_of_other_formulas": [{"formula": "ScPd", "space_group": "Pm-3m", "share_of_atoms": 0.833, "formation_energy_eV_per_atom": -0.908, "structure_is_from": "the Materials Project"}, {"formula": "YPd", "space_group": "Cmcm", "share_of_atoms": 0.167, "formation_energy_eV_per_atom": -0.921, "structure_is_from": "the Materials Project"}], "energy_above_that_mixture_meV_per_atom": 18}, "notes_on_the_results": {"notes": ["The relaxed crystal is itself among the listed phases, one from Alexandria.", "No lower state came from starting with parallel or opposed spins."]}, "run_times": {"relaxation_and_ground_state": ["The learned potential PET-MAD, first guess at the structure, which DFT may not use (12 atoms): 10 s on 4 vCPUs (Intel Xeon).", "r²SCAN single point, 11 runs (12 atoms): from 25 s (144 k-points, light settings) to 67 s (144 k-points, spin-polarised, light settings) on 4 vCPUs (Intel Xeon), summing to 8.0 min.", "r²SCAN relaxation, 2 runs (12 atoms): 14 s (384 k-points, 6 steps) and 19 s (162 k-points, 4 steps) on 16 vCPUs.", "r²SCAN single point with band energies (12 atoms, 192 k-points, bands at 188 k-points): 28 s on 16 vCPUs (Intel Xeon).", "Together these used 49 vCPU-minutes."]}}